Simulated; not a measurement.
{"formula": "Co2NiInC", "space_group": "P4/mmm", "property": "Bader charges", "method": {"name": "r²SCAN, with Bader's analysis of the density", "program": "our DFT code", "known_error": "In our tests on over 100 crystals, our DFT code's and VASP's mean charges of an element differed by 0.01 e in the median, and by about 0.3 e at most, in perchlorates, where our DFT code's match a calculation with all the electrons."}, "notes": ["A Bader charge is not an oxidation state: in a salt it's usually smaller, and in an alloy it also counts how the atoms share the space.", "Our own script averages the atoms' charges, and gives any maximum of the density on a bond between two like atoms of a non-metal or metalloid to those atoms.", "Electrons between the atoms, as in an electride, count as an atom's unless the density has a maximum there.", "The remaining notes are on the crystal's structure and ground state.", "r²SCAN puts the magnetic metals Cr, Fe and Co too low in energy beside many of their compounds, so one that has been made can seem unstable, most of all where that element is among its competing phases.", "r²SCAN can give a metal moments that are too large, or that the real one lacks, and can choose the wrong order."], "values": {"mean_charges_e": {"Co": 0.26, "Ni": 0.14, "In": 0.52, "C": -1.2}, "mean_basin_volumes_Å3": {"Co": 10.8, "Ni": 10.9, "In": 15.4, "C": 8.5}}, "structure": {"cell": {"a": 3.825, "c": 3.849}, "sites": [["Co", "2e", 0, 0.5, 0.5], ["Ni", "1a", 0, 0, 0], ["In", "1c", 0.5, 0.5, 0], ["C", "1b", 0, 0, 0.5]], "relaxed_in": "r²SCAN", "starting_structure": "a calculated one from the Alexandria database"}, "ground_state": {"method": "r²SCAN", "program": "our DFT code", "energy_above_hull_meV_per_atom": 147, "magnetic_order": "antiferromagnetic"}, "run_times": {"this_property": ["Our DFT code, r²SCAN single point with Bader charges (5 atoms, 1,458 k-points, spin-polarised): 75 s on 4 vCPUs (AMD EPYC)."]}}